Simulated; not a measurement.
{"formula": "Y4CSeS2", "space_group": "P2/m", "property": "band gap", "method": {"name": "HSE06, without phonons or spin–orbit coupling", "program": "dft", "known_error": "In our tests HSE06 closed several narrow gaps, of up to 0.3 eV, and an optical one of 0.75 eV. A zero can also be false where the real crystal has a lower symmetry."}, "notes": ["The calculation keeps the crystal's symmetry, so it could miss a gap that needs orbitals or charges to order, or atoms to pair."], "structure": {"cell": {"a": 6.713, "b": 3.838, "c": 6.851, "beta": 108.92}, "sites": [["Y", "2m", 0.2381, 0, 0.7806], ["Y", "2n", 0.2215, 0.5, 0.2152], ["C", "1a", 0, 0, 0], ["Se", "1f", 0, 0.5, 0.5], ["S", "1e", 0.5, 0.5, 0], ["S", "1g", 0.5, 0, 0.5]], "relaxed_in": "r²SCAN", "starting_structure": "a calculated one from the Alexandria database"}, "values": {"band_gap_eV": 0.0}, "ground_state": {"method": "r²SCAN", "program": "dft", "energy_above_hull_meV_per_atom": 40, "band_gap_eV": 0.0, "magnetic_order": "none"}, "run_times": {"this_property": ["HSE06 single point with band energies (8 atoms, 96 k-points, bands at 4 k-points): 19 s on 16 vCPUs (AMD EPYC)."]}}